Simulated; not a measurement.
{"formula": "C12H14AgF6N6Sb", "space_group": "C2/c", "property": "spin–orbit splittings at the band edges", "method": {"name": "r²SCAN with spin–orbit coupling", "program": "dft", "known_error": "In our tests on 11 semiconductors with no atom heavier than tellurium, r²SCAN's split-off energies were typically 5% under the measured ones (in Carrier and Wei, arXiv:cond-mat/0403409), while its gaps are usually too narrow, and its spin splittings have had only one test against measurement (Sakano et al., arXiv:1205.3005)."}, "notes": ["The bands, and so the gap, were made self-consistent with spin–orbit coupling, with no atom moved.", "The crystal has an inversion, which with time reversal keeps every level twofold, so no band's spins are split.", "Coordinates of k are in the reciprocal axes of the conventional cell.", "The remaining notes are on the crystal's structure and ground state.", "r²SCAN+rVV10 puts Cu's and Ag's filled d levels too high, so such a compound's gap is typically 0.6 to 1.1 eV too narrow, and can close."], "structure": {"cell": {"a": 15.161, "b": 6.679, "c": 15.936, "beta": 107.02}, "sites": [["Ag", "4c", 0.25, 0.25, 0], ["Sb", "4e", 0, 0.5571, 0.25], ["C", "8f", 0.0418, 0.042, 0.4331], ["C", "8f", 0.0558, 0.1133, 0.0736], ["C", "8f", 0.1505, 0.18, 0.5674], ["C", "8f", 0.1653, 0.3552, 0.5235], ["C", "8f", 0.231, 0.0317, 0.3483], ["C", "8f", 0.2497, 0.2006, 0.3061], ["N", "8f", 0.0971, 0.0251, 0.5246], ["N", "8f", 0.1921, 0.1582, 0.6536], ["N", "8f", 0.2242, 0.4946, 0.5662], ["H", "8f", 0.0376, 0.1072, 0.9042], ["H", "8f", 0.0541, 0.2628, 0.0452], ["H", "8f", 0.0743, 0.1387, 0.3961], ["H", "8f", 0.0971, 0.1173, 0.1419], ["H", "8f", 0.1299, 0.3854, 0.4553], ["H", "8f", 0.1822, 0.0812, 0.815], ["H", "8f", 0.2165, 0.2201, 0.2365], ["F", "4e", 0, 0.2739, 0.25], ["F", "4e", 0, 0.8401, 0.25], ["F", "8f", 0.0349, 0.4483, 0.645], ["F", "8f", 0.1254, 0.4381, 0.82]], "relaxed_in": "r²SCAN+rVV10", "starting_structure": "a measured one from the Crystallography Open Database"}, "values": {"r²SCAN_gap_without_the_coupling_eV": 2.26, "r²SCAN_gap_with_the_coupling_eV": 2.25, "valence_top_at": "Γ", "conduction_bottom_at": "zone-boundary point k = (0.5, 0.5, −0.5)", "valence_spin_splitting_meV": 0, "valence_spin_splitting_coefficient_α_eV_Å": 0, "conduction_spin_splitting_meV": 0, "conduction_spin_splitting_coefficient_α_eV_Å": 0}, "ground_state": {"method": "r²SCAN+rVV10", "program": "dft", "energy_above_hull_meV_per_atom": 241, "magnetic_order": "none"}, "notes_on_the_results": {"notes": ["Without the coupling, neither edge is a threefold level that lies clear of the other bands, so no split-off energy is given.", "The remaining notes are on the crystal's structure and ground state.", "Its volume ends 5% smaller than in the measured structure from which it began. The calculation leaves out thermal and zero-point expansion."]}, "run_times": {"this_property": ["r²SCAN single point, 2 runs (80 atoms): 9 s (15 k-points) and 18 s (48 k-points) on 16 vCPUs (AMD EPYC).", "r²SCAN single point with band energies, 2 runs (80 atoms, 15 k-points): 33 s (bands at 51 k-points) and 36 s (bands at 45 k-points) on 16 vCPUs (AMD EPYC).", "r²SCAN+SOC single point with band energies (80 atoms, 15 k-points, with a search for the band edges over many further k-points): 45 s on 16 vCPUs (AMD EPYC).", "Together these used 38 vCPU-minutes."]}}